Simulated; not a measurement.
{"formula": "RbTl2InBr6", "space_group": "R-3", "property": "refractive index and optical absorption", "method": {"name": "r²SCAN+rVV10 by independent particles, moved to HSE06's gap, without excitons, local fields, phonons or spin–orbit coupling", "program": "dft", "known_error": "In our tests on 54 crystals with direct gaps over 1.2 eV, it missed the refractive index measured below the gap by 3% on average, while Abbe numbers were about a quarter too high, and absorption near the edge was often only half the measured."}, "notes": ["If p, d or f levels of Tl form a band edge, spin–orbit coupling mixes them, which can brighten a weak or forbidden transition, though not one that parity forbids, and can shrink the spread between polarisations.", "The onsets share the error of HSE06's gap. In our tests on 150 semiconductors to which it gave 1 to 4 eV, HSE06 missed the measured gap by 0.3 eV on average, and was up to about 1 eV too narrow in ionic ones.", "In our tests on five halides of Tl or Pb, HSE06's gap with the coupling was 0.4 to 1.0 eV narrower than the measured one.", "The remaining notes are on the crystal's structure and ground state.", "Without spin–orbit coupling, the gap in r²SCAN+rVV10 of a halide of Tl or Pb is typically about 10% too narrow."], "structure": {"cell": {"a": 8.436, "c": 17.702}, "sites": [["Rb", "3a", 0, 0, 0], ["Tl", "6c", 0, 0, 0.2701], ["In", "3b", 0, 0, 0.5], ["Br", "18f", 0.0308, 0.2732, 0.5878]], "relaxed_in": "r²SCAN+rVV10", "starting_structure": "a calculated one from the Alexandria database"}, "values": {"refractive_index_at_long_wavelengths": 1.92, "electronic_permittivity": 3.68, "refractive_index_at_589_nm": 1.98, "refractive_index_at_589_nm_by_polarisation": {"across c": 1.99, "along c": 1.97}, "birefringence_at_long_wavelengths": 0.016, "birefringence_at_589_nm": 0.018, "abbe_number": 20, "onset_of_direct_absorption_at_1_per_μm_eV": 3.93, "onset_above_band_gap_eV": 0.18, "onset_of_direct_absorption_at_10_per_μm_eV": 4.13, "direct_absorption_at_589_nm_per_μm": 0, "efficiency_of_an_ideal_solar_cell_0.5_μm_thick_by_direct_absorption_percent": 0.1}, "ground_state": {"method": "r²SCAN+rVV10", "program": "dft", "energy_above_hull_meV_per_atom": 49, "magnetic_order": "none"}, "notes_on_the_results": {"notes": ["Every transition is moved up by 0.59 eV, which makes the least direct gap 3.90 eV, as in HSE06. The band gap in HSE06 is 3.75 eV, and without phonons nothing is absorbed between the two.", "The transition across r²SCAN+rVV10's least direct gap, at Γ, is weak: its Kane energy 2|p|²/m is 0.20 eV, as a mean over polarisations (0.00 across c and 0.59 along c). The first transition at that point whose mean Kane energy is 1 eV or more lies 2.08 eV higher.", "Some polarisation reaches 1 per μm at 3.90 eV, and at 4.00 eV all of them do, a spread of 0.10 eV. By axis, it is first reached at 4.00 eV across c and 3.90 eV along c.", "Up to 11 eV, the mean ε₂, smoothed by 0.1 eV, has peaks of 1.1 at 4.2 eV, 1.3 at 4.5 eV, 11 at 6.5 eV and 4.3 at 8.5 eV.", "The remaining notes are on the crystal's structure and ground state.", "The crystal's relaxation began in space group R3 with 10 atoms in the primitive cell, and ended within 0.03 Å of the higher symmetry of space group R-3."]}, "run_times": {"this_property": ["HSE06 single point with band energies (10 atoms, 3×3×3 k-mesh, bands at 3 k-points): 30 s on 16 vCPUs (Intel Xeon).", "r²SCAN+rVV10 single point with independent-particle optics (10 atoms, 50 k-points, 107 bands, k·p interpolation between the k-points): 55 s on 4 vCPUs (Intel Xeon).", "r²SCAN+rVV10 single point with independent-particle optics (10 atoms, 50 k-points, 1 k-point for the optics, 25 empty bands): 47 s on 4 vCPUs (Intel Xeon).", "Together these used 15 vCPU-minutes."]}}